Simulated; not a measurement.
{"formula": "ScRuAl3", "space_group": "Pm-3m", "property": "Bader charges", "method": {"name": "r²SCAN, with Bader's analysis of the density", "program": "our DFT code", "known_error": "In our tests on over 100 crystals, our DFT code's and VASP's mean charges of an element differed by 0.01 e in the median, and by about 0.3 e at most, in perchlorates, where our DFT code's match a calculation with all the electrons."}, "notes": ["Sites are numbered by element in the order of the structure's list, and are given only where an element's atoms differ by 0.05 e or more.", "A Bader charge is not an oxidation state: in a salt it's usually smaller, and in an alloy it also counts how the atoms share the space.", "Our own script averages the atoms' charges, and gives any maximum of the density on a bond between two like atoms of a non-metal or metalloid to those atoms.", "Electrons between the atoms, as in an electride, count as an atom's unless the density has a maximum there."], "values": {"mean_charges_e": {"Sc": 1.42, "Ru": -4.28, "Al": 0.95}, "charges_of_unlike_sites_e": {"Al1": -0.92, "Al2": 1.19}, "mean_basin_volumes_Å3": {"Sc": 11.1, "Ru": 34.1, "Al": 11.8}}, "structure": {"cell": {"a": 6.231}, "sites": [["Sc", "3c", 0, 0.5, 0.5], ["Ru", "3d", 0.5, 0, 0], ["Al", "1b", 0.5, 0.5, 0.5], ["Al", "8g", 0.218, 0.218, 0.218]], "relaxed_in": "r²SCAN", "starting_structure": "a calculated one from the Alexandria database"}, "ground_state": {"method": "r²SCAN", "program": "our DFT code", "energy_above_hull_meV_per_atom": 6, "magnetic_order": "none"}, "run_times": {"this_property": ["Our DFT code, r²SCAN single point with Bader charges (15 atoms, 500 k-points): 46 s on 4 vCPUs (AMD EPYC)."]}}